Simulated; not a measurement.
{"formula": "Yb2SiS4", "space_group": "P2_1/m", "property": "electric field gradients and quadrupole couplings", "method": {"name": "r²SCAN", "program": "dft", "known_error": "In our tests on 74 crystals, 83 quadrupole couplings of various elements lay typically 10% from the measured ones, and within 25% four times in five, though small ones can be far off."}, "notes": ["The gradients are for atoms at rest. Vzz is the tensor's principal value of largest size. A coupling is the size of eQVzz/h, for the isotope's tabulated quadrupole moment Q (Stone, IAEA, INDC(NDS)-0833, 2021). A site's number counts its element's sites in the structure's order.", "Spin–orbit coupling is left out, which can move the gradients at and beside Yb. In our tests it moved some heavy elements' by next to nothing, and Bi's in Bi₂Se₃ by over half.", "The remaining notes are on the crystal's structure and ground state.", "r²SCAN binds trivalent Yb too weakly, by about 0.6 eV for each Yb atom beyond its usual error, and divalent YbCl₂ by 0.4, in our tests against measurement.", "r²SCAN puts ytterbium's filled 4f states too high, so the real gap may be much wider than r²SCAN's.", "With spin–orbit coupling a gap in r²SCAN is usually too narrow, so it needn't be nearer the real one than the gap without."], "caution": "Some of these results are doubtful; see the notes after them.", "values": {"sites": {"Yb1": {"Vzz_1e21_V_per_m2": null}, "Yb2": {"Vzz_1e21_V_per_m2": null}, "Si": {"Vzz_1e21_V_per_m2": 0.48, "asymmetry": 0.64}, "S1": {"Vzz_1e21_V_per_m2": 9.96, "asymmetry": 0.16, "Vzz_axis": "towards a neighbouring Si", "isotope": "33S", "quadrupole_coupling_size_MHz": 16.7, "highest_NQR_line_MHz": 8.4}, "S2": {"Vzz_1e21_V_per_m2": 10.2, "asymmetry": 0.1, "Vzz_axis": "towards a neighbouring Si", "isotope": "33S", "quadrupole_coupling_size_MHz": 17.1, "highest_NQR_line_MHz": 8.59}, "S3": {"Vzz_1e21_V_per_m2": 8.31, "asymmetry": 0.05, "Vzz_axis": "towards a neighbouring Si", "isotope": "33S", "quadrupole_coupling_size_MHz": 13.9, "highest_NQR_line_MHz": 6.98}}}, "structure": {"cell": {"a": 6.386, "b": 6.53, "c": 7.602, "beta": 107.46}, "sites": [["Yb", "2e", 0.2199, 0.25, 0.0538], ["Yb", "2e", 0.2515, 0.25, 0.563], ["Si", "2e", 0.7621, 0.25, 0.1939], ["S", "2e", 0.5718, 0.25, 0.3783], ["S", "2e", 0.5821, 0.25, 0.9119], ["S", "4f", 0.0118, 0.5015, 0.7463]], "relaxed_in": "r²SCAN", "starting_structure": "a calculated one from the Open Quantum Materials Database"}, "ground_state": {"method": "r²SCAN", "program": "dft", "energy_above_hull_meV_per_atom": 62, "magnetic_order": "none"}, "notes_on_the_results": {"notes": ["In 10²¹ V/m², Vzz comes out as −10.8 (asymmetry 0.74) at Yb1 and −8.15 (asymmetry 0.14) at Yb2. That isn't given as a value, since the f shell may be partly filled, and this calculation can't be relied on for which of its orbitals are filled.", "By Löwdin's projections, S1's p orbital along the axis of Vzz holds 1.37 electrons, and the two across it 1.67 each on average; S2's p orbital along the axis of Vzz holds 1.37 electrons, and the two across it 1.67 each on average; S3's p orbital along the axis of Vzz holds 1.36 electrons, and the two across it 1.64 each on average. These counts move charge from anions to cations, so they compare only between sites with like neighbours, and to about 0.03 electron. In our tests such counts followed large changes of a gradient, but not always those of about 10%.", "The remaining notes are on the crystal's structure and ground state.", "Another structure of this formula, one built by analogy with a form of Ca₂SiS₄, in space group Pnma, lies 54 meV per atom below the crystal.", "Spin–orbit coupling takes the ground state's density of states at the Fermi level from 0.00 to 5.66 per eV per atom."]}, "run_times": {"this_property": ["r²SCAN single point with electric field gradients (14 atoms, 120 k-points): 34 s on 4 vCPUs (Intel Xeon).", "r²SCAN single point (14 atoms, 120 k-points): 53 s on 4 vCPUs (Intel Xeon).", "Together these used 5.8 vCPU-minutes."]}}